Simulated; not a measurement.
{"formula": "SrPtAuSn2", "space_group": "P4/nmm", "property": "Mössbauer parameters", "of": {"nucleus": "197Au"}, "method": {"name": "r²SCAN", "program": "dft", "known_error": "Those of linear gold(I) were 11 to 38% too small, and those of square-planar gold(III) up to 1.9 mm/s off, most of all where the measured one is near zero."}, "notes": ["Spin–orbit coupling is left out, which can move the gradients at and beside Pt, Au and Sn. In our tests it moved some heavy elements' by next to nothing, and Bi's in Bi₂Se₃ by over half.", "The line was fitted to shifts from −1.47 to +2.45 mm/s, so one outside that range may be further off."], "values": {"sites": {"Au": {"isomer_shift_mm_per_s": null, "quadrupole_splitting_mm_per_s": -0.49, "Vzz_1e21_V_per_m2": -4.59, "asymmetry": 0, "Vzz_axis": "along c"}}}, "structure": {"origin_choice": 2, "cell": {"a": 4.723, "c": 10.766}, "sites": [["Sr", "2c", 0.25, 0.25, 0.2459], ["Pt", "2c", 0.25, 0.25, 0.6194], ["Au", "2a", 0.75, 0.25, 0], ["Sn", "2b", 0.75, 0.25, 0.5], ["Sn", "2c", 0.25, 0.25, 0.8633]], "relaxed_in": "r²SCAN", "starting_structure": "a guess, made by putting other elements into another crystal's structure, and relaxing or resizing it with learned potentials"}, "ground_state": {"method": "r²SCAN", "program": "dft", "energy_above_hull_meV_per_atom": 0, "magnetic_order": "none"}, "notes_on_the_results": {"notes": ["The parameters are for atoms at rest. Velocities are for the γ ray of 77.3 keV. The splitting has the sign of eQVzz, for the ground level's tabulated quadrupole moment Q of +547 mb (Stone, IAEA, INDC(NDS)-0833, 2021).", "At Au the isomer shift comes out as +2.82 mm/s.", "At Au, a coarser mesh of k-points changes the quadrupole splitting by 0.05 mm/s.", "By Löwdin's projections in the DFT code, Au's d orbitals hold 9.66 electrons, and dxy + dx²−y² − (dxz + dyz)/2 − dz² is +0.01, with z along the axis of Vzz. These counts move charge from anions to cations, so they compare only between sites with like neighbours, and to about 0.03 electron. A positive imbalance makes Vzz more positive, but uneven p orbitals, which aren't counted, often outweigh it.", "The isomer shift is against a source in Pt, from the density at the nucleus by a straight line that is fitted to the measured shifts of 12 sites. It misses those by nearly a fifth of their range, so the shift isn't given as a value."]}, "run_times": {"this_property": ["r²SCAN single point with electric field gradients (10 atoms, 1,620 k-points): 2.6 min on 4 vCPUs (Intel Xeon).", "r²SCAN single point with electric field gradients on a coarser k-mesh as a check (10 atoms, 768 k-points): 35 s on 4 vCPUs (Intel Xeon).", "r²SCAN single point (10 atoms, 384 k-points): 34 s on 4 vCPUs (AMD EPYC).", "Together these used 15 vCPU-minutes."]}}